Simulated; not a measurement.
{"reaction": "[MoO₃(OH)]⁻ + C₄H₆O₆ ⇌ [MoO₂(C₄H₄O₆)(OH)(H₂O)]⁻", "what": "Exchange of hydroxide, oxide or water for C₄H₆O₆, to give Mo(VI) with 1 × L-tartrate, at a net charge of −1", "ligand": {"name": "L-tartrate", "as_a_neutral_molecule": "C₄H₆O₆", "SMILES_without_its_movable_protons,_and_with_its_donors_numbered": "[O-:2]C(=[O:3])[C@H]([O-:1])[C@@H]([O-:6])C([O-:4])=[O:5]"}, "about": "An equilibrium in water at 25 °C and infinite dilution, of the sort that decides what wet etches, cleans and polishes dissolve and keep in solution. A complex here has one central atom, and is given in its lowest form found, with whatever number of bound waters that has. Ions and ligands are crossed to fill series, so many of these species would really precipitate, polymerise or react further, or form too slowly to be seen, and none of that is considered.", "series": ["Exchange of hydroxide, oxide or water for C₄H₆O₆, to give M(VI) with 1 × L-tartrate, at a net charge of −1", "Exchange of hydroxide, oxide or water for L, with a charge of 0, to give Mo(VI) with 1 × L, at a net charge of −1", "Exchange of hydroxide, oxide or water for C₄H₆O₆, to give Mo(VI) with n × L-tartrate, at a net charge of −1", "Exchange of hydroxide, oxide or water for C₄H₆O₆, to give Mo(VI) with 1 × L-tartrate, at a net charge of q"], "method": {"solvent": "There are two models of the water, both inside a continuum. The fuller one gives each solute 12 explicit outer waters, beyond any that are bound to its centre. The other has no outer waters. The continuum has no hydrogen bonds, and hydrates small or highly charged ions too weakly, so without outer waters a reaction that neutralises charge is often too favourable by many powers of ten.", "structures": "The learned potential OrbMol-v2, with a cheap continuum and corrections from DFT, searched the number of bound waters, the donors, the protons' places, the shape and the conformation. The lowest forms were then relaxed in B3LYP-D4 by PySCF, in C-PCM water with SMD's radii, with def2-SVP on H to F, def2-TZVP on heavier atoms (less the main groups' f functions), and diffuse functions on N, chalcogens and halogens. They were ranked by their free energy in ωB97M-V, the main method, less 8 kJ/mol for each bound water, which is our estimate of its gain from outer waters. The lowest was given outer waters, as were any close second and any likely form with one or two more bound waters, which may last only among outer ones. The lowest of those was then taken, by that method and the potential's vibrations, or by DFT's own where those were in doubt. It's used in every method. The model with no outer waters uses the form from which that cluster was begun, which needn't be its own lowest. Except under its clusters, a species is described below as it is with no outer waters.", "outer_waters": "The learned potential searched about 250 arrangements of the outer waters on that form, and B3LYP-D4 relaxed the whole of the likeliest cluster in which the solute keeps its protons and ligands. Its vibrations are from one-sided differences of DFT's forces, less the potential's estimate of their anharmonic error. A solute X has the chemical potential of X(H₂O)₁₂, less that of (H₂O)₁₂ at a twelfth of the liquid's concentration. One minimum so stands for the liquid's many arrangements. Bound waters may come off as it relaxes, which leaves more than 12 outer ones, and those further ones are subtracted at water's own chemical potential. The solute's conformation isn't searched again among the waters, so it may keep an inner hydrogen bond that they would really open. A free ligand, or an ion with only water's ligands, usually has the mean of two or three independent searches. Any CCSD(T) value with outer waters is ωB97M-V's, plus what CCSD(T) changes in the reaction without them, in which each proton is for this counted as H₃O⁺ less H₂O. There is none if a species has another form among the waters.", "free_energies": "All methods share the terms for nuclear motion: a rigid rotor with B3LYP-D4's unscaled harmonic vibrations, from differences of its forces, with Grimme's free-rotor entropy for modes under about 100 cm⁻¹. Small imaginary wavenumbers, which waters' nearly free turns often give, count as real. The terms include the spin's multiplicity and the symmetry number, which for a complex and its clusters is that of its donors on the nearest ideal polyhedron, halved if it's chiral and its ligand isn't. A linear complex has the whole molecule's, if that is larger. Other forms, conformers and orbital degeneracy aren't counted. Solutes are at 1 mol/L, and water is the pure liquid.", "stand_ins": "So it searched again, with a closed-shell element standing in for the centre, for the forms and outer waters of [MoO₃(OH)]⁻, and for the forms and outer waters of [MoO₂(C₄H₄O₆)(OH)(H₂O)]⁻. DFT relaxed both results with the real element, and the second was taken if it was clearly lower or a new form.", "energies": "Final energies are single points by PySCF, in the def2-TZVPD basis with density fitting, in SMD's continuum of water at 25 °C, with SMD18's radii for Br and I and at least 2 Å for each metal. Elements past Kr have def2's scalar-relativistic core potentials, and there is no other relativity, no spin–orbit coupling and no counterpoise correction. The second continuum is C-PCM, with 1.2 times the van der Waals radii (1.32 Å for H, and at least 2.4 Å for metals) and no surface tensions. The values in a vacuum are on the same structures. There most ions with two or more negative charges don't bind their last electrons, which only the basis holds in. CCSD(T) is a composite estimate of its basis limit in a vacuum, with ωB97M-V's solvation energy added: Hartree–Fock in quadruple zeta, MP2's correlation extrapolated from triple and quadruple zeta (both by PySCF), and Psi4's DLPNO-CCSD(T) less its local MP2 in triple zeta, with its normal cut-offs, but for a tight one on pairs and looser ones on triples. The bases are jun-cc-pV(n+d)Z for H, B to F and Al to Cl, cc-pwCVnZ for the d block, and aug-cc-pwCVnZ less its highest diffuse shell for the heavier p block, with core potentials from Cu on. The d block's outer cores and the heavier p block's d shells are correlated, and other cores are frozen. On 14 small reactions of ours, the local approximation was 0.014 eV (0.6% of their mean size) from canonical CCSD(T) on average, and at most 0.04 eV (3%), and bound every complex a little too weakly. The local approximation can err more for a metal's oxo ions than for other species. On seven such reactions it was within 0.04 eV of canonical CCSD(T) for four, and off by 1.0, 2.2 and 2.3 powers of ten for the rest, the last being for HMnO₄'s pKa with no outer waters, which it puts at −2.0 against the canonical −4.3 (about 50% off).", "water": "With outer waters, a water molecule's chemical potential is the step from (H₂O)₁₂ to (H₂O)₁₃, by the means of about 16 searches of each. Without them, it's that of one molecule in the continuum, at 55.34 mol/L.", "properties": "Charges, spins and Wiberg's bond orders are of ωB97M-V's orbitals in SMD, in intrinsic atomic orbitals that are built on the free atoms' Hartree–Fock orbitals. The frontier levels are that calculation's too, where the lowest empty one is often a diffuse state, and the dipole is about the centre of mass.", "tests": "Of 464 species that were searched again with twice the starts, 13 came out over 14 kJ/mol lower with outer waters, which is 2.5 powers of ten in a constant, and 13 as much higher. The largest fall was 25 kJ/mol. Of 925 searches of outer waters on ions that had several, 1 ended over 25 kJ/mol above their middle one, or the lower of two. Such a stray is left out, but wouldn't be noticed in a complex with a ligand, which nearly always has only one. In 189 reactions with no outer waters, ωB97M-V/def2-QZVPPD was 2.9 kJ/mol from the main method on average (4.2% of their free energies' mean size). In 189 reactions with no outer waters, ωB97M-V by Psi4 was 0.9 kJ/mol from the main method on average (1.3% of their free energies' mean size).", "runs": "The runs below include those on rival forms, whose warnings needn't apply to the forms that are used."}, "results": [{"model": "with 12 outer waters", "equation": "[MoO₃(OH)]⁻ + C₄H₆O₆ ⇌ [MoO₂(C₄H₄O₆)(OH)(H₂O)]⁻", "known_error": "We found too few measured constants of this sort to check it. As a rough guide, this is the check of our binding constants. Against 553 binding constants that were measured, or follow from measured constants, ωB97M-V's values with 12 outer waters were 2.5 powers of ten off on average (50% of their mean size), with a mean error of +1.8.", "scatter": "Independent searches of one solute's outer waters scatter by about 6 kJ/mol, which here is a standard deviation of about 1.3 in the value.", "log₁₀ K of exchange": {"ωB97M-V": 2.7, "PBE0-D3(BJ)": 0.2, "r²SCAN-D4": 1.1, "CCSD(T)": 2.6}, "agreement": "The 4 methods agree in sign, and span 2.5, or 93% of ωB97M-V's value. They share the structures and the model of the water, whose errors aren't in that spread."}, {"model": "with no outer waters", "equation": "[MoO₃(OH)]⁻ + C₄H₆O₆ ⇌ [MoO₂(C₄H₄O₆)(OH)(H₂O)]⁻", "known_error": "We found too few measured constants of this sort to check it. As a rough guide, this is the check of our binding constants. Against 553 binding constants that were measured, or follow from measured constants, ωB97M-V's values with no outer waters were 9.3 powers of ten off on average (185% of their mean size), with a mean error of +9.3.", "log₁₀ K of exchange": {"ωB97M-V": 2.8, "PBE0-D3(BJ)": 1.9, "r²SCAN-D4": 4.2, "LC-ωPBE-D3(BJ)": 2.6, "CCSD(T)": 2.7}, "agreement": "The 5 methods agree in sign, and span 2.3, or 82% of ωB97M-V's value. They share the structures and the model of the water, whose errors aren't in that spread.", "in_another_continuum": {"ωB97M-V in C-PCM": 5.8}}], "free_energy's_parts_kJ_per_mol": {"ωB97M-V energy in a vacuum": -162.7, "ωB97M-V SMD solvation": 91.6, "B3LYP-D4 nuclear motion, with spin and symmetry": 54.8, "total with no outer waters": -16.2, "ωB97M-V change to the model with outer waters": 0.8, "total with 12 outer waters": -15.5}, "species": [{"species": "[MoO₃(OH)]⁻", "spin": "singlet", "coordination_number": 4, "shape": "tetrahedral", "bonds_to_the_centre": [{"donor": "O", "B3LYP-D4_lengths_Å": [1.736, 1.738, 1.738], "ωB97M-V_bond_orders": [1.5, 1.48, 1.48]}, {"donor": "OH", "B3LYP-D4_lengths_Å": [1.916], "ωB97M-V_bond_orders": [0.71]}], "ωB97M-V_charges_e": {"Mo": 1.88, "O, on average": -0.81, "OH": -0.45}, "most_positive_proton": {"on": "O", "ωB97M-V_charge_e": 0.415, "B3LYP-D4_bond_length_Å": 0.972}, "ωB97M-V_levels_eV": {"highest filled": -10.364, "lowest empty": 0.836}, "ωB97M-V_dipole_D": 4.85, "ωB97M-V_SMD_solvation_energy_kJ_per_mol": -283.3, "CCSD_T1_diagnostic": 0.0261, "B3LYP-D4_zero_point_energy_kJ_per_mol": 55.8, "symmetry_number": 3, "searched": {"relaxations by the learned potential": 528, "constitutions ranked by DFT": 25, "forms that DFT began to relax": 13}, "its_clusters_with_outer_waters": [{"hydrogen_bonds_given_to_the_outer_waters": 1, "hydrogen_bonds_taken_from_them": 7, "ωB97M-V_charge_on_them_e": -0.24, "B3LYP-D4_bonds_to_the_centre_Å": {"O": [1.742, 1.743, 1.754], "OH": [1.863]}, "ωB97M-V_chemical_potential_less_that_with_no_outer_waters_kJ_per_mol": 3.2}, {"hydrogen_bonds_given_to_the_outer_waters": 1, "hydrogen_bonds_taken_from_them": 6, "ωB97M-V_charge_on_them_e": -0.2, "B3LYP-D4_bonds_to_the_centre_Å": {"O": [1.74, 1.747, 1.747], "OH": [1.873]}, "ωB97M-V_chemical_potential_less_that_with_no_outer_waters_kJ_per_mol": 5.3}, {"hydrogen_bonds_given_to_the_outer_waters": 1, "hydrogen_bonds_taken_from_them": 6, "ωB97M-V_charge_on_them_e": -0.19, "B3LYP-D4_bonds_to_the_centre_Å": {"O": [1.739, 1.747, 1.748], "OH": [1.872]}, "ωB97M-V_chemical_potential_less_that_with_no_outer_waters_kJ_per_mol": 5.3}]}, {"species": "C₄H₆O₆", "spin": "singlet", "the_ligands'_movable_protons_are_on": {"carboxyl O": 2, "alcohol O": 2}, "most_positive_proton": {"on": "O", "ωB97M-V_charge_e": 0.438, "B3LYP-D4_bond_length_Å": 0.977}, "ωB97M-V_most_negative_donor's_charge_e": -0.63, "ωB97M-V_levels_eV": {"highest filled": -10.452, "lowest empty": 0.773}, "ωB97M-V_dipole_D": 5.71, "ωB97M-V_SMD_solvation_energy_kJ_per_mol": -78.4, "CCSD_T1_diagnostic": 0.0147, "B3LYP-D4_zero_point_energy_kJ_per_mol": 299.2, "symmetry_number": 1, "searched": {"relaxations by the learned potential": 220, "constitutions ranked by DFT": 1, "forms that DFT began to relax": 5}, "its_clusters_with_outer_waters": [{"hydrogen_bonds_given_to_the_outer_waters": 3, "hydrogen_bonds_taken_from_them": 6, "ωB97M-V_charge_on_them_e": 0.05, "ωB97M-V_chemical_potential_less_that_with_no_outer_waters_kJ_per_mol": 4.9}, {"hydrogen_bonds_given_to_the_outer_waters": 4, "hydrogen_bonds_taken_from_them": 5, "ωB97M-V_charge_on_them_e": 0.13, "ωB97M-V_chemical_potential_less_that_with_no_outer_waters_kJ_per_mol": 5.6}, {"hydrogen_bonds_given_to_the_outer_waters": 3, "hydrogen_bonds_taken_from_them": 4, "ωB97M-V_charge_on_them_e": 0.14, "ωB97M-V_chemical_potential_less_that_with_no_outer_waters_kJ_per_mol": -3.9}]}, {"species": "[MoO₂(C₄H₄O₆)(OH)(H₂O)]⁻", "spin": "singlet", "coordination_number": 6, "shape": "distorted octahedral", "opposite_each_other": ["H₂O and O", "O and carboxyl O of C₄H₄O₆"], "bonds_to_the_centre": [{"donor": "alcohol O of C₄H₄O₆", "B3LYP-D4_lengths_Å": [1.955], "ωB97M-V_bond_orders": [0.67]}, {"donor": "carboxyl O of C₄H₄O₆", "B3LYP-D4_lengths_Å": [2.24], "ωB97M-V_bond_orders": [0.27]}, {"donor": "O", "B3LYP-D4_lengths_Å": [1.713, 1.714], "ωB97M-V_bond_orders": [1.67, 1.69]}, {"donor": "OH", "B3LYP-D4_lengths_Å": [1.928], "ωB97M-V_bond_orders": [0.74]}, {"donor": "H₂O", "B3LYP-D4_lengths_Å": [2.426], "ωB97M-V_bond_orders": [0.16]}], "ωB97M-V_charges_e": {"Mo": 1.86, "C₄H₄O₆": -1.18, "OH": -0.43, "H₂O": 0.05, "O, on average": -0.65}, "the_ligands'_movable_protons_are_on": {"alcohol O": 1, "carboxyl O": 1}, "most_positive_proton": {"on": "O", "ωB97M-V_charge_e": 0.427, "B3LYP-D4_bond_length_Å": 0.983}, "ωB97M-V_levels_eV": {"highest filled": -9.839, "lowest empty": 0.318}, "ωB97M-V_dipole_D": 7.56, "ωB97M-V_SMD_solvation_energy_kJ_per_mol": -270.2, "CCSD_T1_diagnostic": 0.0207, "B3LYP-D4_zero_point_energy_kJ_per_mol": 360.4, "symmetry_number": 1, "searched": {"relaxations by the learned potential": 1584, "constitutions ranked by DFT": 154, "forms that DFT began to relax": 28}, "other_forms": [{"form": "[MoO₂(C₄H₄O₆)(OH)]⁻", "spin": "singlet", "shape": "square pyramidal", "donors": {"carboxyl O of C₄H₄O₆": 1, "alcohol O of C₄H₄O₆": 1, "OH": 1, "O": 2}, "the_ligands'_movable_protons_are_on": {"alcohol O": 1, "carboxyl O": 1}, "free_energy_above_it_with_no_outer_waters_kJ_per_mol": {"ωB97M-V": -6.6, "PBE0-D3(BJ)": -11.4, "r²SCAN-D4": -4.2, "LC-ωPBE-D3(BJ)": -12.2}}, {"form": "[MoO₂(C₄H₄O₆)(OH)]⁻", "spin": "singlet", "shape": "octahedral", "donors": {"carboxyl O of C₄H₄O₆": 2, "alcohol O of C₄H₄O₆": 1, "OH": 1, "O": 2}, "the_ligands'_movable_protons_are_on": {"alcohol O": 1, "carboxyl O": 1}, "free_energy_above_it_with_no_outer_waters_kJ_per_mol": {"ωB97M-V": -3.5, "PBE0-D3(BJ)": -3.3, "r²SCAN-D4": -0.3, "LC-ωPBE-D3(BJ)": -6.5}}], "B3LYP-D4_harmonic_wavenumbers_cm⁻¹": "33 51 82 100 126 136 153 176 185 197 215 233 240 250 273 286 317 331 341 361 412 437 529 531 540 563 587 621 660 668 732 737 755 765 824 856 894 954 966 1083 1095 1146 1203 1243 1278 1311 1325 1371 1391 1426 1591 1646 1764 3001 3079 3481 3549 3566 3779 3806", "B3LYP-D4_atoms_Å": "Mo 0.000 0.000 0.000; O 0.123 0.334 2.212; C -0.571 -0.459 2.935; O -0.632 -0.453 4.175; C -1.359 -1.502 2.131; O -1.371 -1.152 0.783; C -2.769 -1.737 2.711; O -2.682 -2.360 3.978; C -3.650 -0.483 2.801; O -3.738 0.365 1.930; O -4.379 -0.393 3.901; H -0.825 -2.463 2.270; H -3.302 -2.422 2.032; O 0.946 1.679 0.018; O -1.800 1.572 0.417; O -0.604 0.008 -1.603; O 1.308 -1.105 -0.001; H -1.984 -1.885 4.477; H -2.500 1.125 0.945; H -4.157 -1.153 4.484; H 1.384 1.925 0.850; H -1.506 2.321 0.958", "its_clusters_with_outer_waters": [{"hydrogen_bonds_given_to_the_outer_waters": 2, "hydrogen_bonds_taken_from_them": 8, "ωB97M-V_charge_on_them_e": -0.3, "B3LYP-D4_bonds_to_the_centre_Å": {"alcohol O of C₄H₄O₆": [1.971], "carboxyl O of C₄H₄O₆": [2.244], "O": [1.707, 1.72], "OH": [1.918], "H₂O": [2.396]}, "ωB97M-V_chemical_potential_less_that_with_no_outer_waters_kJ_per_mol": 7.5}], "the_first_cluster's_B3LYP-D4_atoms_Å": "Mo 0.000 0.000 0.000; O 0.941 0.220 2.025; C 0.334 -0.329 3.002; O 0.676 -0.269 4.198; C -0.905 -1.128 2.596; O -1.253 -0.815 1.285; C -2.067 -0.955 3.604; O -1.679 -1.460 4.871; C -2.599 0.474 3.759; O -2.847 1.221 2.825; O -2.828 0.858 4.999; H -0.620 -2.196 2.671; H -2.918 -1.554 3.243; O 1.257 1.378 -0.445; O -1.050 1.961 0.891; O -1.176 0.085 -1.253; O 0.967 -1.348 -0.402; H -0.765 -1.129 5.037; H -1.678 1.713 1.603; H -2.562 0.134 5.610; H 1.290 2.210 0.096; H -0.374 2.566 1.279; O -3.643 -1.838 0.335; H -2.749 -1.551 0.626; H -4.178 -1.019 0.449; O 1.138 3.480 1.266; H 1.146 4.400 0.963; H 1.861 3.396 1.953; O -2.312 3.794 -0.791; H -2.845 4.376 -0.228; H -1.848 3.192 -0.164; O -3.594 1.475 -1.647; H -2.786 0.923 -1.587; H -3.261 2.378 -1.442; O -1.423 -4.219 5.147; H -0.533 -4.353 5.508; H -1.518 -3.243 5.067; O 3.073 3.090 3.068; H 3.437 2.247 2.705; H 2.586 2.804 3.878; O -4.800 0.675 0.696; H -4.396 1.022 -0.139; H -4.169 0.918 1.397; O 1.668 2.097 5.239; H 1.330 1.251 4.863; H 0.872 2.613 5.440; O 3.720 0.584 2.078; H 3.917 0.624 1.115; H 2.758 0.394 2.106; O -1.716 -4.972 2.530; H -1.749 -5.939 2.477; H -1.554 -4.770 3.485; O -4.245 -3.777 2.223; H -4.075 -3.071 1.556; H -3.377 -4.227 2.320; O 3.884 0.681 -0.714; H 4.349 1.446 -1.086; H 2.930 0.942 -0.710"}], "run_times": ["a search by a learned potential (OrbMol-v2, with a cheap continuum), with single points by B3LYP-D4 in C-PCM water in PySCF, 2 runs (3 to 15 atoms): 18 to 77 s each on 8 vCPUs (AMD EPYC).", "relaxation of the likeliest forms by B3LYP-D4 in C-PCM water, in PySCF, 5 runs (3 to 9 atoms): 17 to 194 s each on 4 vCPUs (AMD EPYC).", "a search by a learned potential (OrbMol-v2, with a cheap continuum), with single points and forces by B3LYP-D4 in C-PCM water in PySCF (15 atoms): 166 s on 8 vCPUs (AMD EPYC).", "a search by a learned potential (OrbMol-v2, with a cheap continuum and a closed-shell stand-in for the centre), with single points by B3LYP-D4 in C-PCM water in PySCF (15 atoms): 79 s on 8 vCPUs (AMD EPYC).", "a search by a learned potential (OrbMol-v2, with a cheap continuum and a closed-shell stand-in for the centre), with single points and forces by B3LYP-D4 in C-PCM water in PySCF (15 atoms): 181 s on 8 vCPUs (AMD EPYC).", "vibrations by B3LYP-D4 in C-PCM water, in PySCF, 2 runs (3 to 6 atoms): 5 to 72 s each on 4 vCPUs (AMD EPYC).", "def2-TZVPD single points in PySCF, in four functionals in SMD water, and in ωB97M-V also in C-PCM and a vacuum, 18 runs (3 to 19 atoms): 11 to 1,442 s each on 4 vCPUs (AMD EPYC, Intel Xeon).", "a search for forms with more bound waters by a learned potential (OrbMol-v2, with a cheap continuum), with single points by B3LYP-D4 in C-PCM water in PySCF, 2 runs (12 to 25 atoms): 43 to 71 s each on 8 vCPUs (AMD EPYC, Intel Xeon).", "a search of outer waters by a learned potential (OrbMol-v2, with a cheap continuum), 8 runs (42 to 58 atoms): 614 to 1,758 s each on 32 vCPUs (AMD EPYC, Intel Xeon).", "relaxation with outer waters by B3LYP-D4 in C-PCM water, in PySCF, 11 runs (42 to 55 atoms): 428 to 2,244 s each on 16 vCPUs (AMD EPYC, Intel Xeon).", "a search of outer waters by a learned potential (OrbMol-v2, with a cheap continuum), with a closed-shell stand-in for the centre, 5 runs (42 to 58 atoms): 408 to 1,825 s each on 32 vCPUs (AMD EPYC, Intel Xeon).", "vibrations with outer waters by B3LYP-D4 in C-PCM water, in PySCF, 12 runs (42 to 58 atoms): 1,365 to 3,335 s each on 32 vCPUs (AMD EPYC, Intel Xeon).", "def2-TZVPD single points in PySCF, in three functionals in SMD water, 6 runs (42 to 52 atoms): 581 to 1,033 s each on 16 vCPUs (AMD EPYC, Intel Xeon).", "a search by a learned potential (OrbMol-v2, with a cheap continuum), with single points by B3LYP-D4 in C-PCM water in PySCF, 2 runs (16 to 28 atoms): 230 to 712 s each on 16 vCPUs (AMD EPYC).", "relaxation of the likeliest forms by B3LYP-D4 in C-PCM water, in PySCF, 7 runs (16 to 22 atoms): 101 to 858 s each on 8 vCPUs (AMD EPYC, Intel Xeon).", "vibrations by B3LYP-D4 in C-PCM water, in PySCF, 4 runs (16 to 22 atoms): 182 to 853 s each on 16 vCPUs (AMD EPYC).", "a search by a learned potential (OrbMol-v2, with a cheap continuum), with single points and forces by B3LYP-D4 in C-PCM water in PySCF, 2 runs (25 to 28 atoms): 679 to 1,015 s each on 16 vCPUs (AMD EPYC).", "a search by a learned potential (OrbMol-v2, with a cheap continuum and a closed-shell stand-in for the centre), with single points by B3LYP-D4 in C-PCM water in PySCF (28 atoms): 428 s on 16 vCPUs (AMD EPYC).", "a search by a learned potential (OrbMol-v2, with a cheap continuum and a closed-shell stand-in for the centre), with single points and forces by B3LYP-D4 in C-PCM water in PySCF, 2 runs (25 to 28 atoms): 605 to 792 s each on 16 vCPUs (AMD EPYC).", "def2-TZVPD single points in PySCF, in four functionals in SMD water, and in ωB97M-V also in C-PCM and a vacuum, 3 runs (22 atoms): 620 to 747 s each on 8 vCPUs (AMD EPYC, Intel Xeon).", "relaxation with outer waters by B3LYP-D4 in C-PCM water, in PySCF, 2 runs (58 atoms): 793 to 2,384 s each on 32 vCPUs (AMD EPYC).", "def2-TZVPD single points in PySCF, in three functionals in SMD water, 2 runs (55 to 58 atoms): 1,216 to 1,375 s each on 32 vCPUs (AMD EPYC)."]}